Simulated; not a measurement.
{"title": "SiH₂CH₃* → SiH₂* + CH₃*, at the two atoms of one dimer (Si–SiH₂CH₃ and Si–H) on Si(001)-2×1", "sort": "decomposition of an adsorbed fragment", "process": "epitaxy on Si from the vapour, or its doping, pretreatment or contamination", "equation": "SiH₂CH₃* → SiH₂* + CH₃*", "surface": "Si(001)-2×1: rows of dimers, eight to a cell. It is clean but for the reacting site. The site is the two atoms of one dimer (Si and Si), of which the first bears SiH₂CH₃ and the second H. In the equation, * marks a group on the surface.", "series": [{"series": "decomposition of an adsorbed fragment, as the reaction changes (crystal: Si; face: (001)-2×1; cover of the other sites: none; site: the two atoms of one dimer; other atom's group: H)", "what_changes": "the reaction", "here": "SiH₂CH₃* → SiH₂* + CH₃*, at the two atoms of one dimer (Si–SiH₂CH₃ and Si–H)"}, {"series": "decomposition of an adsorbed fragment, as the crystal changes (reaction: SiH₂CH₃* → SiH₂* + CH₃*; face: (001)-2×1; cover of the other sites: none; site: the two atoms of one dimer; other atom's group: H)", "what_changes": "the crystal", "here": "Si, at the two atoms of one dimer (Si–SiH₂CH₃ and Si–H)"}, {"series": "decomposition of an adsorbed fragment, as the crystal changes (reaction: SiH₂CH₃* → SiH₂* + CH₃*; face: (001)-2×1; cover of the other sites: none; other atom's group: H; strain: that of growth on Si; at the two atoms of one dimer (Si–SiH₂CH₃ and Si–H))", "what_changes": "the crystal", "here": "Si"}, {"series": "decomposition of an adsorbed fragment, as the face changes (reaction: SiH₂CH₃* → SiH₂* + CH₃*; crystal: Si; cover of the other sites: none; other atom's group: H)", "what_changes": "the face", "here": "(001)-2×1, at the two atoms of one dimer (Si–SiH₂CH₃ and Si–H)"}, {"series": "decomposition of an adsorbed fragment, as the site changes (reaction: SiH₂CH₃* → SiH₂* + CH₃*; crystal: Si; face: (001)-2×1; cover of the other sites: none; other atom's group: H)", "what_changes": "the site", "here": "at the two atoms of one dimer (Si–SiH₂CH₃ and Si–H)"}, {"series": "decomposition of an adsorbed fragment, as the top layers change (reaction: SiH₂CH₃* → SiH₂* + CH₃*; crystal: Si; face: (001)-2×1; cover of the other sites: none; site: the two atoms of one dimer; other atom's group: H)", "what_changes": "the top layers", "here": "the crystal's own, at the two atoms of one dimer (Si–SiH₂CH₃ and Si–H)"}], "method": {"slab": "The slab has 7 atomic layers, and was built at the bulk's r²SCAN+rVV10 lattice constants. Its lowest two layers are held, as is the underside's ending of H. The top's reconstruction and cover were chosen, and weren't tested against others. For this record DFT relaxed all but the 64 held atoms of the slab's 152 (Si₁₁₃CH₃₈), in a periodic cell of 15.37 by 15.37 Å at 90° (2.36 nm²) that is 25 Å high.", "dft": "Plane-wave PAW DFT in our DFT code, with a cutoff of 510 eV (around which the plane waves fade out), the single k-point (0.25, 0.25), Gaussian smearing of 0.02 eV and a dipole correction. Structures were converged on r²SCAN+rVV10's own forces, to 0.03 eV/Å unless a doubt says otherwise, by our optimiser, in which a learned potential only chooses the next point. Each energy is then a single point with a search for lower electronic states, magnetic ones included. The values in HSE06-D3(BJ), rev-vdW-DF2 and RPBE are such single points on r²SCAN+rVV10's structures, and not those methods' own minima or saddles. RPBE has no dispersion term, so can put a state that dispersion binds, as it does a large adsorbed molecule, far too high.", "search": "Paths were searched with the potential PET-MAD (PET-MAD-S 1.6, learned from r²SCAN without spin), with D3(BJ) added. From 13 choices of reacting atoms it relaxed 108 poses with the bonds half made, tried to climb from 16 of them to saddles, and drove the bonds from 10 other starts, and found 10 paths, repeats included. The choices were of these sorts: the group's CH₃ moves to a surface Si atom that is two bonds from its site, and its Si atom bonds to a surface Si atom that is bonded to its site; the group's CH₃ moves to a surface Si atom that is two bonds from its site, and its Si atom bonds to a surface Si atom that is two bonds from its site; the group's CH₃ moves to a surface Si atom that is two bonds from its site, and its Si atom bonds to a surface Si atom that is three or more bonds from its site; the group's CH₃ moves to a surface Si atom that is three or more bonds from its site, and its Si atom bonds to a surface Si atom that is bonded to its site; the group's CH₃ moves to a surface Si atom that is three or more bonds from its site, and its Si atom bonds to a surface Si atom that is two bonds from its site; the group's CH₃ moves to a surface Si atom that is three or more bonds from its site, and its Si atom bonds to a surface Si atom that is three or more bonds from its site. 2 of the lowest paths were then tried in DFT. The record gives one that runs downhill from the gas if there is one, and otherwise the lowest, preferring those without side reactions. Each saddle has a negative curvature in DFT, and was followed down on both sides. A lower path, or another reaction altogether, may exist.", "zero_point_terms": "They are harmonic, from the vibrations of 16 atoms at and around the reacting bonds, with all the others held. Each is for r²SCAN+rVV10's own states, and needn't suit a method whose value is between others.", "warnings": "The optimiser's points go through the program's interface for dynamics, which can warn of a trajectory's energy whenever the search jumps to an unrelated structure. A real change of electronic state at a given structure shows against its single point, and is then listed as a doubt."}, "known_errors": ["This sort of step missed our check against measurements. Against a barrier that we estimated from the measured lifetime of SiH₃ on Si(001) and an assumed prefactor, with zero-point terms added and the lowest of our mechanisms, r²SCAN+rVV10 was 0.34 eV too low (36% of its size). On the same structures the error was 0.34 eV (37%) in HSE06-D3(BJ), 0.53 eV (56%) in rev-vdW-DF2, 0.40 eV (43%) in RPBE.", "In 94 random steps of this kind, a second search with two to four times the tries found a path more than 0.1 eV lower, or one with no barrier, in 6, where barriers averaged 1.0 eV. Six slower ones hadn't ended, and neither search can find a mechanism that wasn't among its routes.", "On our structures, mostly of non-metals, VASP's single points repeated 133 of r²SCAN+rVV10's barriers to 0.008 eV on average (1% of their mean size), and 159 reaction energies to 0.012 eV (1%). A finer k-mesh moved such values by under 0.01 eV on average (under 1%), and by 0.17 eV at most.", "Energies are electronic ones, extrapolated to no smearing, with no zero-point, thermal or entropy terms and no spin–orbit coupling. They hold for this slab and coverage, and the slab's size wasn't varied for this case."], "doubts": ["Some of these results are doubtful; see the notes after them."], "reacting_bonds": {"site_and_mechanism": "the group's CH₃ moves to a surface Si atom that is three or more bonds from its site, and its Si atom bonds to a surface Si atom that is two bonds from its site", "bonds_to_form": ["C147–Si10", "Si146–Si15"], "bonds_to_break": ["Si146–C147"]}, "outcome": "One saddle was found on the path.", "values": [{"quantity": "barrier, for a part of the step", "definition": "The energy of the saddle less that of the surface before the step. The path itself starts 0.07 eV above the latter, and no barrier between those two was calculated.", "eV": null, "withheld_because": ["The single point of the saddle, whose energy is the one used, lies 0.29 eV below the run that made its structure, so the two are probably in different electronic states."]}, {"quantity": "reverse barrier, for a part of the step", "definition": "The energy of the saddle less that of the path's end.", "eV": null, "withheld_because": ["The single point of the saddle, whose energy is the one used, lies 0.29 eV below the run that made its structure, so the two are probably in different electronic states."]}, {"quantity": "reaction energy", "definition": "The energy of the path's end less that of the surface before the step. It's negative where the step releases energy. The product is the minimum in which this path ends, relaxed again from a start with unpaired spins, and may not be the lowest.", "eV": {"r²SCAN+rVV10": -0.65, "HSE06-D3(BJ)": -0.52, "rev-vdW-DF2": -0.3, "RPBE": -0.24}, "agreement": "The slab's 3 methods with dispersion agree on the sign, and span 0.35 eV, or 54% of r²SCAN+rVV10's value. RPBE, without dispersion, has the same sign as r²SCAN+rVV10.", "zero_point_term_to_add_eV": {"r²SCAN+rVV10": 0.01}}, {"quantity": "reaction energy to the lowest product found", "definition": "The same equation's energy, to the lowest product of a separate search over sites and conformers, which a learned potential proposed and DFT relaxed. No path to that product was calculated. This case's series take this value. Its route or site, before it relaxed: the group's CH₃ moves to a surface Si atom that is three or more bonds from its site, and its Si atom bonds to a surface Si atom that is two bonds from its site. In it Si7 is bonded to Si23, Si8, Si146 and Si19; Si8 is bonded to C147, Si24, Si20 and Si7; Si146 is bonded to H151, H152, Si11 and Si7; C147 is bonded to H148, H149, H150 and Si8.", "eV": {"r²SCAN+rVV10": -0.84, "HSE06-D3(BJ)": -0.79, "rev-vdW-DF2": -0.72, "RPBE": -0.68}, "agreement": "The slab's 3 methods with dispersion agree on the sign, and span 0.12 eV, or 14% of r²SCAN+rVV10's value. RPBE, without dispersion, has the same sign as r²SCAN+rVV10."}], "notes": ["The search met a form of the surface 0.04 eV below the one that it began from, and energies count from the lower. A state that doesn't share that form may be too high by about as much.", "Where two minima follow each other on the path, the saddle between them wasn't located. They can differ in conformation or in bonding.", "The first search's path had its top at +0.97 eV from the surface before the step in r²SCAN+rVV10, and a saddle at which none of the step's bonds was clearly changing. So the search was repeated from another seed. That gave a path whose saddles and end reach +1.12 eV, and whose last energy, with any further reactions, is -0.65 eV. It was less sound or not clearly better, so this record gives the first. The first's last energy is -0.65 eV.", "No rate is given, since the barrier or the vibrations that were calculated don't support one.", "HSE06-D3(BJ)'s values are less sure, since the program warned of the surface before the step, the saddle and the path's end (dispersion reference change)."], "states": {"about": "All of these are r²SCAN+rVV10's, unless a key names another method. An atom's number is its place in the cell, and a bonded neighbour is any atom within about 1.3 times the sum of the covalent radii, which at a saddle can be a mere contact. Energies count from the surface before the step, with any arriving gas far away. An imaginary wavenumber is from DFT's curvature along a direction that the optimiser's model gave, so its size is a lower limit. Stiff vibrations are the harmonic ones above 1300 cm⁻¹, of the atoms around the reacting bonds alone. Bader's charges are left out where their basins were doubtful, and on a slab with covalent bonds between like atoms, where their signs can mislead. Löwdin's are on another scale, and are too positive by the electrons that their orbitals miss, as their mean shows. Atoms' moments are Hirshfeld's. A slab's gap and edges are those of the whole thin slab at its k-points, surface states and underside included, so they aren't the material's own. Those points omit Γ, so they can overstate even the slab's gap, and serve only to compare states. The dipole is the whole cell's, and is positive where its positive end is on top.", "in_order": [{"state": "the surface before the step", "is": "a minimum", "energy_eV": 0.0, "lengths_Å": {"C147–Si10": 3.73, "Si146–Si15": 4.83, "Si146–C147": 1.87}, "stiff_vibrations_per_cm": [1441, 1450, 2191, 2198, 3011, 3089, 3104], "bonded_neighbours_Å": {"Si10": "Si22 2.33, Si26 2.33, Si9 2.34", "Si15": "Si16 2.32, Si31 2.33, Si27 2.33", "Si146": "H151 1.49, H152 1.49, C147 1.87, Si11 2.34", "C147": "H148 1.09, H150 1.09, H149 1.09, Si146 1.87"}, "loewdin_charges_e": {"Si10": 0.24, "Si15": 0.23, "Si146": 0.62, "C147": -0.74, "mean of all atoms": 0.04}, "gap_eV": {"r²SCAN+rVV10": 0.65, "HSE06-D3(BJ)": 1.03}, "band_edges_from_the_vacuum_eV": {"r²SCAN+rVV10": {"highest_filled": -5.26, "lowest_empty": -4.61}, "HSE06-D3(BJ)": {"highest_filled": -5.43, "lowest_empty": -4.4}}, "dipole_e_Å": -0.17}, {"state": "the path's start", "is": "a minimum", "energy_eV": 0.07, "lengths_Å": {"C147–Si10": 3.74, "Si146–Si15": 4.48, "Si146–C147": 1.88}}, {"state": "intermediate 1", "is": "a minimum", "energy_eV": 0.68, "lengths_Å": {"C147–Si10": 1.88, "Si146–Si15": 4.49, "Si146–C147": 3.92}}, {"state": "the saddle", "is": "a saddle", "lengths_Å": {"C147–Si10": 1.89, "Si146–Si15": 4.02, "Si146–C147": 3.66}, "angles_deg": {"Si146–C147–Si10": 117, "C147–Si146–Si15": 104}, "imaginary_wavenumber_per_cm": 46, "stiff_vibrations_per_cm": [1417, 1432, 2215, 2256, 2929, 3062, 3115], "bonded_neighbours_Å": {"Si10": "C147 1.89, Si22 2.37, Si26 2.37, Si9 2.42", "Si15": "Si16 2.30, Si27 2.37, Si31 2.39", "Si146": "H152 1.48, H151 1.48, Si11 2.26", "C147": "H148 1.09, H149 1.09, H150 1.10, Si10 1.89"}, "loewdin_charges_e": {"Si10": 0.38, "Si15": -0.12, "Si146": 0.25, "C147": -0.71, "mean of all atoms": 0.04}, "moments_muB": {"cell": 0.0, "Si146": -0.64, "Si9": 0.53}, "gap_eV": {"r²SCAN+rVV10": 0.2, "HSE06-D3(BJ)": 0.44}, "dipole_e_Å": -0.09}, {"state": "the path's end", "is": "a minimum", "energy_eV": -0.65, "lengths_Å": {"C147–Si10": 1.88, "Si146–Si15": 2.4, "Si146–C147": 4.29}, "stiff_vibrations_per_cm": [1438, 1439, 2153, 2174, 3017, 3104, 3111], "bonded_neighbours_Å": {"Si10": "C147 1.88, Si22 2.36, Si26 2.37, Si9 2.41", "Si15": "Si27 2.35, Si16 2.39, Si146 2.40, Si31 2.41", "Si146": "H151 1.49, H152 1.49, Si15 2.40, Si11 2.41", "C147": "H148 1.09, H149 1.09, H150 1.09, Si10 1.88"}, "loewdin_charges_e": {"Si10": 0.38, "Si15": 0.01, "Si146": 0.34, "C147": -0.72, "mean of all atoms": 0.04}, "moments_muB": {"cell": 0.0, "Si16": -0.58, "Si9": 0.57}, "gap_eV": {"r²SCAN+rVV10": 0.73, "HSE06-D3(BJ)": 1.08}, "dipole_e_Å": 0.0}]}, "structures": {"about": "Positions in Å of the reacting groups and the atoms that hold them, with the vacuum along +z. The slab is periodic in its plane, so two bonded atoms may be printed a cell apart. The minima and saddles are r²SCAN+rVV10's.", "the path's start": "Si9 0.63 7.68 15.27; Si10 2.86 7.69 14.53; Si11 8.39 7.70 15.02; Si15 8.23 11.54 15.18; Si16 10.43 11.52 14.53; Si22 3.73 5.66 13.79; Si26 3.74 9.72 13.79; Si27 7.81 9.64 13.80; Si31 7.81 13.46 13.84; Si146 7.46 7.59 17.17; C147 5.59 7.73 17.07; H148 5.15 7.71 18.07; H149 5.30 8.67 16.59; H150 5.18 6.90 16.49; H151 7.85 6.29 17.77; H152 8.03 8.68 18.00", "the saddle": "Si9 0.70 7.68 15.18; Si10 3.12 7.68 15.03; Si11 8.41 7.73 14.89; Si15 8.25 11.52 15.15; Si16 10.46 11.53 14.51; Si22 3.70 5.73 13.81; Si26 3.71 9.63 13.82; Si27 7.80 9.69 13.72; Si31 7.80 13.47 13.84; Si146 7.52 8.00 16.96; C147 3.89 7.63 16.75; H148 3.50 6.79 17.34; H149 3.73 8.56 17.30; H150 4.98 7.48 16.64; H151 7.51 6.97 18.03; H152 6.81 9.24 17.36", "the path's end": "Si9 0.83 7.69 14.94; Si10 3.23 7.68 15.02; Si11 8.43 7.92 14.99; Si15 8.37 11.35 14.97; Si16 10.76 11.46 14.91; Si22 3.72 5.72 13.80; Si26 3.76 9.64 13.81; Si27 7.87 9.62 13.46; Si31 7.78 13.44 13.92; Si146 7.63 9.63 16.48; C147 3.86 7.62 16.79; H148 3.40 6.79 17.33; H149 3.63 8.55 17.32; H150 4.94 7.47 16.80; H151 7.98 9.63 17.93; H152 6.15 9.63 16.36"}, "notes_on_the_results": {"doubts": ["A further relaxation, which began with an unpaired electron on each lone dangling bond, lowered the path's end by 0.43 eV in r²SCAN+rVV10, and the values use that form. The way to it wasn't calculated, and any other state with two such bonds may be too high by about as much.", "Si146–C147 parted between the path's start and intermediate 1, where no saddle was located, so the saddles given are those of other parts of the step.", "Intermediate 1 lies 0.61 eV above the path's start. No path up to it was converged, so a higher saddle may lie there.", "The program warned of the lowest product in HSE06-D3(BJ) (dispersion reference change).", "A lower electronic state turned up at intermediate 1, and was relaxed there. The path itself was followed in a higher one.", "At the saddle none of the step's own bonds is clearly forming or breaking: each is either well beyond a bond's length or little changed by the unstable mode, in which H152 moves most. So it's either a very loose saddle or that of another motion on the way, such as a group's turning. Values that rest on it are this path's, and a better path may lie lower."]}, "run_times": ["relaxations with the learned potential PET-MAD and D3(BJ) (152 atoms): 120 s on 8 vCPUs (AMD EPYC).", "r²SCAN+rVV10 relaxation in our DFT code, with the learned potential PET-MAD choosing the steps, 28 runs (152 to 154 atoms): 84 to 700 s each on 16 vCPUs (AMD EPYC, Intel Xeon).", "r²SCAN+rVV10 single point in our DFT code, with a search for lower electronic states, 52 runs (152 atoms): 160 to 799 s each on 16 vCPUs (AMD EPYC, AMD EPYC 9755, Intel Xeon, Intel Xeon 6975P-C, Intel Xeon Platinum 8375C).", "search for the step's paths with the learned potential PET-MAD and D3(BJ), 2 runs (152 atoms): 4,299 to 8,193 s each on 16 vCPUs (AMD EPYC).", "r²SCAN+rVV10 search for saddles and their ends in our DFT code, with the learned potential PET-MAD choosing the steps, 8 runs (152 atoms): 1,173 to 27,514 s each on 16 vCPUs (AMD EPYC, Intel Xeon).", "rev-vdW-DF2 single point in our DFT code, with a search for lower electronic states, 2 runs (152 atoms): 104 to 158 s each on 16 vCPUs (AMD EPYC, AMD EPYC 9755).", "RPBE single point in our DFT code, with a search for lower electronic states, 2 runs (152 atoms): 88 to 90 s each on 16 vCPUs (Intel Xeon, Intel Xeon 6975P-C).", "HSE06-D3(BJ) single point in our DFT code, with a search for lower electronic states, 2 runs (152 atoms): 631 to 990 s each on 16 vCPUs (AMD EPYC, Intel Xeon 6975P-C).", "rev-vdW-DF2 single points on 2 structures in our DFT code, with a search for lower electronic states, 2 runs (152 atoms): 341 to 476 s each on 16 vCPUs (AMD EPYC, Intel Xeon).", "RPBE single points on 2 structures in our DFT code, with a search for lower electronic states, 2 runs (152 atoms): 232 to 235 s each on 16 vCPUs (AMD EPYC).", "HSE06-D3(BJ) single points on 2 structures in our DFT code, with a search for lower electronic states, 2 runs (152 atoms): 1,359 to 1,734 s each on 16 vCPUs (AMD EPYC).", "r²SCAN+rVV10 force constants by finite differences in our DFT code, 12 runs (152 atoms): 930 to 6,747 s each on 16 vCPUs (AMD EPYC, AMD EPYC 9755, Intel Xeon, Intel Xeon 6975P-C).", "rev-vdW-DF2 single points on 3 structures in our DFT code, with a search for lower electronic states, 2 runs (152 atoms): 517 to 534 s each on 16 vCPUs (AMD EPYC, Intel Xeon 6975P-C).", "RPBE single points on 3 structures in our DFT code, with a search for lower electronic states, 2 runs (152 atoms): 443 to 719 s each on 16 vCPUs (AMD EPYC, AMD EPYC 9755).", "HSE06-D3(BJ) single points on 3 structures in our DFT code, with a search for lower electronic states (152 atoms): 2,777 s on 16 vCPUs (AMD EPYC).", "HSE06-D3(BJ) single points on 3 structures in our DFT code, with a search for lower electronic states (152 atoms): 74 s on one H100.", "search for the lowest product with the learned potential PET-MAD and D3(BJ) (152 atoms): 534 s on 16 vCPUs (AMD EPYC)."]}